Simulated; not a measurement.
{"formula": "TaFeCoNi", "space_group": "Pmmm", "property": "magnetic ground state among collinear orders", "method": {"name": "r²SCAN", "program": "dft", "known_error": "On metals of V to Ni other than oxides and halides in our tests, it told rightly whether a magnet has a net moment or is an antiferromagnet in 82 of 96, made strong magnets' net moments 14% too large on average, and gave moments to 13 of 22 that have no magnetic order. Its competing phases and elements may have used any of our builds. Put on one zero, their energies agreed within 0.13 meV per atom in nine of ten, but about one magnetic run in fifty ended in another state."}, "notes": ["The moments are spins alone, and a site's is that within a sphere whose radius is about 0.4 of its atom's shortest bond.", "The values with spin–orbit coupling rest on a further run, with no atom moved and the spins started along c. All the others leave it out.", "Moments that are too large can reverse the polarisation's sign, as they do in iron.", "r²SCAN puts the magnetic metals Cr, Fe and Co too low in energy beside many of their compounds, so one that has been made can seem unstable, most of all where that element is among its competing phases.", "In our tests r²SCAN made most magnetic metals' net moments too large, a few by over half. A weak moment can be several times too large, and even a large one may not be real."], "caution": "Some of these results are doubtful; see the notes after them.", "structure": {"cell": {"a": 3.643, "b": 3.637, "c": 3.67}, "sites": [["Ta", "1a", 0, 0, 0], ["Fe", "1d", 0.5, 0, 0.5], ["Co", "1f", 0.5, 0.5, 0], ["Ni", "1g", 0, 0.5, 0.5]], "relaxed_in": "r²SCAN", "starting_structure": "a calculated one from the Alexandria database"}, "values": {"magnetic_order": "ferromagnetic", "kind_of_order_is_decided_in_this_method": true, "net_moment_μB_per_formula_unit": 1.9, "magnetisation_T": 0.45, "site_moments_μB": {"Ta": -0.4, "Fe": 2.07, "Co": 0.7, "Ni": -0.05}, "spin_polarisation_at_fermi_level_percent": -90, "with_spin_orbit": {"sizes_of_spin_moments_μB": {"Ta": 0.39, "Fe": 2.07, "Co": 0.7}, "net_spin_moment_μB_per_formula_unit": 1.91}, "without_it_on_the_same_k_points": {"sizes_of_spin_moments_μB": {"Ta": 0.4, "Fe": 2.07, "Co": 0.7}, "net_spin_moment_μB_per_formula_unit": 1.89}, "list_of_orders": [{"order": "parallel spins", "energy_meV_per_magnetic_atom": 0}, {"order": "spins opposed in half of the Co–Fe pairs at 2.58 Å, half of the Fe–Fe pairs at 3.64 Å and half of the Co–Co pairs at 3.64 Å", "energy_meV_per_magnetic_atom": 93}, {"order": "spins opposed in none of the Co–Fe pairs at 2.58 Å, half of the Fe–Fe pairs at 3.64 Å and half of the Co–Co pairs at 3.64 Å", "energy_meV_per_magnetic_atom": 99}]}, "ground_state": {"method": "r²SCAN", "program": "dft", "energy_above_hull_meV_per_atom": 142}, "notes_on_the_results": {"notes": ["By their coarse meshes of k-points, the list's energies can be several meV off.", "The polarisation is averaged over about 0.1 eV, and is negative since it favours the minority spin.", "The opposed moments on Ta are too small to count in the order's name, and over 0.5 μB they would make it ferrimagnetic.", "This is the lowest state found from 17 collinear starts. The list's distances and energies, per Fe or Co atom, are from rougher runs with fewer k-points, on the structure relaxed from parallel spins. With the two compared states relaxed and with the full k-points, the best other state lies 91 meV per Fe or Co atom higher. The list leaves out further states, from +112 up."]}}